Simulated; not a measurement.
{"material": "amorphous Al₀.₈Hf₀.₂O₁.₆ on monolayer WSe₂", "family": "amorphous insulators on monolayer channels", "design": {"channel": "WSe2", "host": "Al", "guest": "Hf", "share": 0.2, "nitrogen": 0}, "what": "one periodic stack of amorphous Al₀.₈Hf₀.₂O₁.₆ and monolayer WSe₂, with two interfaces", "formula": "Al44Hf11W12H8O92Se24", "method": "A stack is periodic, with one perfect trigonal prismatic sheet of 12 formula units between the two faces of a film of the insulator. The film was melted and quenched alone by the learned potential PET-MAD, with every mass set to 25 u, and four hydrogens on each face, which extra anions balance (two H₂O in an oxide). Restraints kept it within 21 Å, the anions apart, and each hydrogen on an anion near its face. That potential, with D3's dispersion, laid the sheet on the film and set the stack's height. Then r²SCAN+rVV10 relaxed its atoms for up to about eight steps at Γ, and r²SCAN at one other k-point lined up the sheet and the film's middle by the potentials at their atoms. The insulator's edges are medians over 6 cells of the glass alone, which PET-MAD quenched and r²SCAN relaxed. They are from PBE0 with 1/ε∞ of exact exchange, in one snapshot of PET-MAD's zero-point and 300 K vibrations. The sheet is cut from the 2H crystal, as r²SCAN+rVV10 relaxes that. Its edges are the free sheet's in HSE06, each moved as spin–orbit coupling moves r²SCAN's. The code is our DFT code, but for the crystal, the spin–orbit shifts and the glass's ε∞, which are VASP's.", "check_against_measurements": {"summary": "This method failed its check, against 20 barriers for holes by photoemission on MoS₂ and WS₂ of one or more layers. A change of insulator was 1.31 eV off (root mean square), where 0.5 was allowed and predicting no change gives 1.28. The values were 1.0 eV off, and the worst, one each of TiO₂ and ZnO, 2.5 eV. Three changes of channel on silica were 0.95 eV off, against 0.57. Six conduction edges by internal photoemission were from 0.4 eV too low to 1.4 eV too high. These figures are from before hydrogen was tethered to the anions in the melt. The channel's gap, which the barrier for electrons subtracts, is unchecked, as are the density, the permittivity and the bonds.", "properties": {}}, "caveats": ["The barriers rest on the dipoles of the film's faces, which the potential and the assumed amount of hydrogen set, and the standard errors leave that out. The potential feels no long-range field, and nothing keeps a film unpolarised. So a stack's barriers are for the film's middle, between faces whose own can differ by 2 eV. An insulator that is grown on a sheet may meet it quite differently, and its screening of the sheet's gap isn't included.", "A stack has a gap if r²SCAN gives it over 0.3 eV at its one k-point. The others are averaged in, and the mean is unsound if they are the majority.", "By our own rule, a cell is partly crystallised if its cations' strongest Bragg peak is over half a perfect crystal's. Glassy ones have 0.15 to 0.4 of it, and some lie between.", "The hybrid's gaps of these glasses can miss those of real films by about 2 eV either way. Silica's is 9.9 eV against a measured 8.9 (Afanas'ev and Stesmans, 2000).", "The quick quench leaves defects in some films, such as molecules of water, or silicon with under four anions."], "this_stack": {"electron_barrier_ev": 1.639, "hole_barrier_ev": 3.676, "r2scan_gap_at_one_k_point_ev": 2.282}, "mean_of_all_stacks": {"electron_barrier_ev": 1.613, "hole_barrier_ev": 3.702, "percent_with_a_gap": 100.0}, "partly_crystallised": false, "strongest_bragg_peak_of_the_cations": 0.246, "closest_pair_across_without_hydrogen": {"atoms": "Se–O", "angstrom": 3.09}, "hydrogens_on_no_anion": 0, "oxygens_with_two_or_more_hydrogens": 0, "quench_ps": 14.1, "structure_from_learned_potential": {"lattice_angstrom": [[11.424, 0.0, 0.0], [-5.712, 9.894, 0.0], [0.0, 0.0, 25.887]], "sites_fractional": [["W", 0.1781, 0.6837, 0.0669], ["Se", 0.8425, 0.3507, 0.0016], ["Se", 0.8419, 0.3492, 0.1305], ["W", 0.343, 0.017, 0.0654], ["Se", 0.0108, 0.6824, 0.0042], ["Se", 0.0091, 0.6841, 0.1301], ["W", 0.1762, 0.1845, 0.0649], ["Se", 0.8414, 0.8481, 0.0015], ["Se", 0.8424, 0.8514, 0.1292], ["W", 0.342, 0.5168, 0.0658], ["Se", 0.009, 0.1846, 0.0012], ["Se", 0.0089, 0.1827, 0.1296], ["W", 0.5086, 0.8512, 0.0654], ["Se", 0.1757, 0.5173, 0.0018], ["Se", 0.1757, 0.5161, 0.1307], ["W", 0.509, 0.35, 0.0657], ["Se", 0.1759, 0.0165, 0.0011], ["Se", 0.1769, 0.0192, 0.1289], ["W", 0.6751, 0.6831, 0.0658], ["Se", 0.3435, 0.3512, 0.0011], ["Se", 0.342, 0.3501, 0.1298], ["W", 0.8421, 0.0169, 0.065], ["Se", 0.5088, 0.6835, 0.0015], ["Se", 0.5086, 0.6851, 0.1293], ["W", 0.6754, 0.1835, 0.0656], ["Se", 0.3414, 0.8492, 0.0013], ["Se", 0.3432, 0.8515, 0.1305], ["W", 0.8407, 0.5151, 0.0666], ["Se", 0.5093, 0.1838, 0.001], ["Se", 0.5089, 0.1836, 0.1301], ["W", 0.0093, 0.8516, 0.0657], ["Se", 0.6763, 0.5164, 0.0017], ["Se", 0.6746, 0.5169, 0.1305], ["W", 0.0089, 0.3504, 0.0659], ["Se", 0.6754, 0.017, 0.0009], ["Se", 0.676, 0.0167, 0.1297], ["O", 0.5763, 0.9842, 0.6445], ["Al", 0.9603, 0.1466, 0.5594], ["Hf", 0.8258, 0.2019, 0.465], ["Hf", 0.5965, 0.6808, 0.4073], ["O", 0.2792, 0.5472, 0.2919], ["O", 0.708, 0.8886, 0.3941], ["O", 0.8075, 0.0425, 0.5949], ["O", 0.6254, 0.5291, 0.5408], ["Al", 0.8929, 0.3132, 0.8116], ["O", 0.9729, 0.995, 0.8943], ["O", 0.5472, 0.9848, 0.3402], ["O", 0.106, 0.5744, 0.6797], ["Al", 0.2669, 0.073, 0.8056], ["O", 0.0894, 0.2617, 0.3162], ["O", 0.7075, 0.2003, 0.807], ["Hf", 0.673, 0.3753, 0.4212], ["Al", 0.1209, 0.5009, 0.7347], ["Al", 0.466, 0.6899, 0.5765], ["Al", 0.2843, 0.9992, 0.6938], ["O", 0.9714, 0.6931, 0.7959], ["O", 0.8685, 0.3014, 0.639], ["Al", 0.9413, 0.3957, 0.5852], ["O", 0.0679, 0.4852, 0.3676], ["O", 0.3344, 0.8777, 0.4247], ["O", 0.9465, 0.3837, 0.7492], ["O", 0.6125, 0.7892, 0.2916], ["Al", 0.6932, 0.9407, 0.3281], ["O", 0.1908, 0.6392, 0.781], ["O", 0.7561, 0.7744, 0.4657], ["O", 0.6154, 0.4532, 0.6418], ["O", 0.5481, 0.2882, 0.4821], ["O", 0.6444, 0.659, 0.7381], ["O", 0.4167, 0.2941, 0.5724], ["Al", 0.8641, 0.5471, 0.8383], ["O", 0.3524, 0.5214, 0.5516], ["O", 0.6914, 0.1997, 0.4145], ["Al", 0.1857, 0.6896, 0.6325], ["Hf", 0.5881, 0.5714, 0.8063], ["O", 0.135, 0.9895, 0.6553], ["Al", 0.7515, 0.024, 0.6593], ["Al", 0.3946, 0.85, 0.3652], ["O", 0.354, 0.713, 0.62], ["O", 0.4674, 0.5746, 0.4594], ["O", 0.4579, 0.7706, 0.7278], ["Al", 0.4444, 0.2997, 0.6413], ["Al", 0.8192, 0.2962, 0.7015], ["O", 0.4284, 0.0116, 0.5611], ["Al", 0.7432, 0.0768, 0.7813], ["O", 0.6863, 0.5317, 0.2824], ["Al", 0.4607, 0.1771, 0.5361], ["O", 0.8804, 0.0329, 0.5028], ["Al", 0.998, 0.8294, 0.6318], ["O", 0.3005, 0.2749, 0.6785], ["Al", 0.1713, 0.7854, 0.7977], ["Al", 0.7471, 0.7114, 0.5332], ["O", 0.9178, 0.166, 0.8038], ["O", 0.5386, 0.6475, 0.6285], ["O", 0.8739, 0.415, 0.4557], ["O", 0.3816, 0.7508, 0.5246], ["O", 0.4624, 0.3814, 0.7701], ["O", 0.5376, 0.5627, 0.3436], ["Al", 0.6778, 0.684, 0.2631], ["O", 0.1385, 0.6992, 0.5017], ["O", 0.4855, 0.3366, 0.3947], ["O", 0.1049, 0.8902, 0.2379], ["O", 0.6684, 0.0581, 0.5015], ["Al", 0.9972, 0.6489, 0.5463], ["O", 0.2235, 0.4297, 0.7457], ["O", 0.614, 0.2491, 0.58], ["Al", 0.5256, 0.0927, 0.6159], ["O", 0.1229, 0.0321, 0.3186], ["O", 0.0002, 0.7818, 0.322], ["Hf", 0.9441, 0.8432, 0.8541], ["O", 0.2582, 0.3879, 0.3824], ["O", 0.1597, 0.916, 0.8392], ["O", 0.4171, 0.1667, 0.8449], ["O", 0.9381, 0.2819, 0.5352], ["O", 0.9748, 0.9016, 0.4185], ["O", 0.6764, 0.3096, 0.7173], ["Hf", 0.6944, 0.6646, 0.6593], ["O", 0.0283, 0.7132, 0.4156], ["O", 0.4023, 0.3062, 0.2936], ["O", 0.7383, 0.5773, 0.4136], ["Al", 0.7159, 0.9603, 0.5372], ["O", 0.1918, 0.1728, 0.7843], ["O", 0.655, 0.3196, 0.3403], ["O", 0.8369, 0.7923, 0.243], ["Hf", 0.2496, 0.2245, 0.3392], ["O", 0.904, 0.7449, 0.6877], ["O", 0.8979, 0.699, 0.5098], ["O", 0.8749, 0.9785, 0.315], ["Al", 0.1307, 0.1472, 0.6549], ["Al", 0.2953, 0.3282, 0.7451], ["O", 0.4541, 0.6298, 0.8162], ["O", 0.0142, 0.1261, 0.7023], ["Al", 0.9682, 0.9, 0.2846], ["O", 0.259, 0.111, 0.3983], ["O", 0.6654, 0.9101, 0.7924], ["O", 0.9165, 0.1342, 0.4114], ["O", 0.7232, 0.8683, 0.6832], ["Al", 0.984, 0.8092, 0.7451], ["O", 0.9155, 0.664, 0.8927], ["O", 0.6329, 0.7877, 0.5461], ["Al", 0.6589, 0.164, 0.3477], ["O", 0.784, 0.1361, 0.321], ["Al", 0.5535, 0.4083, 0.3273], ["Hf", 0.5708, 0.2702, 0.779], ["O", 0.1058, 0.5437, 0.5754], ["O", 0.8342, 0.7638, 0.598], ["Al", 0.3754, 0.2163, 0.4467], ["Al", 0.9335, 0.1419, 0.3403], ["O", 0.116, 0.6446, 0.2465], ["O", 0.2997, 0.8635, 0.6681], ["O", 0.3519, 0.842, 0.8184], ["O", 0.425, 0.1363, 0.6542], ["O", 0.1867, 0.4997, 0.4678], ["O", 0.3237, 0.3235, 0.48], ["O", 0.3817, 0.1002, 0.7529], ["O", 0.4376, 0.7185, 0.3689], ["O", 0.3281, 0.0726, 0.4905], ["O", 0.6905, 0.4537, 0.8186], ["Al", 0.3021, 0.446, 0.445], ["Al", 0.8586, 0.9559, 0.4362], ["Al", 0.369, 0.7049, 0.7886], ["Al", 0.1255, 0.7759, 0.281], ["O", 0.1609, 0.88, 0.7426], ["O", 0.7505, 0.712, 0.8425], ["Al", 0.6793, 0.4284, 0.5805], ["O", 0.5054, 0.5851, 0.2421], ["O", 0.9275, 0.4426, 0.8522], ["O", 0.8562, 0.4901, 0.5701], ["O", 0.0811, 0.753, 0.6007], ["Hf", 0.0555, 0.558, 0.4324], ["O", 0.0971, 0.1762, 0.5933], ["Al", 0.4492, 0.6371, 0.307], ["Al", 0.4362, 0.4324, 0.5311], ["Hf", 0.3225, 0.8819, 0.4998], ["O", 0.9538, 0.9252, 0.7811], ["Al", 0.8851, 0.724, 0.4419], ["Al", 0.0147, 0.1042, 0.7684], ["O", 0.2529, 0.8447, 0.3305], ["Al", 0.6279, 0.8072, 0.7401], ["Al", 0.4336, 0.8322, 0.6688], ["O", 0.7635, 0.1199, 0.7147], ["Al", 0.1699, 0.4362, 0.3362], ["Hf", 0.1347, 0.9057, 0.3776], ["Al", 0.2382, 0.5811, 0.529], ["H", 0.1714, 0.6065, 0.2576], ["H", 0.7722, 0.5357, 0.2805], ["H", 0.4626, 0.4886, 0.2373], ["H", 0.0617, 0.8439, 0.2063], ["H", 0.9705, 0.6542, 0.9189], ["H", 0.9754, 0.066, 0.9148], ["H", 0.4163, 0.9259, 0.8341], ["H", 0.4192, 0.1776, 0.8817]]}, "structure_after_r2scan": {"lattice_angstrom": [[11.424, 0.0, 0.0], [-5.712, 9.894, 0.0], [0.0, 0.0, 25.887]], "sites_fractional": [["W", 0.2423, 0.7241, 0.0653], ["Se", 0.9073, 0.3918, 0.0004], ["Se", 0.907, 0.3908, 0.1299], ["W", 0.4068, 0.0576, 0.0648], ["Se", 0.075, 0.724, 0.0016], ["Se", 0.0743, 0.7239, 0.1288], ["W", 0.2406, 0.2245, 0.0647], ["Se", 0.9054, 0.8886, 0.0014], ["Se", 0.9082, 0.8926, 0.1295], ["W", 0.4069, 0.558, 0.0654], ["Se", 0.0739, 0.2253, 0.0004], ["Se", 0.0739, 0.2245, 0.1294], ["W", 0.5743, 0.892, 0.0649], ["Se", 0.2413, 0.5579, 0.0005], ["Se", 0.2405, 0.5577, 0.1303], ["W", 0.5735, 0.391, 0.0656], ["Se", 0.2406, 0.0582, 1.0], ["Se", 0.2414, 0.059, 0.1294], ["W", 0.7401, 0.7238, 0.0661], ["Se", 0.4078, 0.3919, 0.0007], ["Se", 0.406, 0.3905, 0.1297], ["W", 0.9072, 0.058, 0.0647], ["Se", 0.5745, 0.7245, 0.0009], ["Se", 0.5735, 0.7259, 0.1299], ["W", 0.7411, 0.2248, 0.0648], ["Se", 0.4074, 0.8911, 0.0004], ["Se", 0.4077, 0.8918, 0.1297], ["W", 0.9056, 0.5565, 0.0654], ["Se", 0.5738, 0.2251, 0.0006], ["Se", 0.5739, 0.2237, 0.1296], ["W", 0.0747, 0.8925, 0.0649], ["Se", 0.7389, 0.5571, 0.0013], ["Se", 0.74, 0.5572, 0.1306], ["W", 0.0741, 0.3921, 0.0651], ["Se", 0.7407, 0.0581, 0.0001], ["Se", 0.7412, 0.0583, 0.1295], ["O", 0.5601, 0.9713, 0.6448], ["Al", 0.9433, 0.136, 0.5598], ["Hf", 0.8087, 0.1907, 0.465], ["Hf", 0.5796, 0.6715, 0.4069], ["O", 0.2642, 0.5376, 0.2918], ["O", 0.6915, 0.8801, 0.3948], ["O", 0.7907, 0.0318, 0.5951], ["O", 0.6089, 0.5191, 0.5416], ["Al", 0.879, 0.3043, 0.812], ["O", 0.9603, 0.9962, 0.889], ["O", 0.5314, 0.9752, 0.3402], ["O", 0.0895, 0.5629, 0.6796], ["Al", 0.255, 0.0659, 0.8071], ["O", 0.0741, 0.2533, 0.3163], ["O", 0.6936, 0.1906, 0.8071], ["Hf", 0.6572, 0.3654, 0.4212], ["Al", 0.1059, 0.4903, 0.7345], ["Al", 0.4508, 0.6791, 0.5774], ["Al", 0.2695, 0.9877, 0.6946], ["O", 0.958, 0.6829, 0.7963], ["O", 0.8544, 0.2919, 0.639], ["Al", 0.9255, 0.3858, 0.5851], ["O", 0.0546, 0.4776, 0.3684], ["O", 0.3219, 0.8639, 0.4255], ["O", 0.9315, 0.3733, 0.7493], ["O", 0.5984, 0.7796, 0.2925], ["Al", 0.6778, 0.9321, 0.3285], ["O", 0.1763, 0.6287, 0.7807], ["O", 0.7394, 0.7643, 0.4662], ["O", 0.5992, 0.4419, 0.6419], ["O", 0.5346, 0.281, 0.4829], ["O", 0.631, 0.648, 0.7391], ["O", 0.402, 0.2825, 0.5728], ["Al", 0.8507, 0.5397, 0.8398], ["O", 0.3373, 0.5102, 0.5526], ["O", 0.6746, 0.1896, 0.4145], ["Al", 0.1696, 0.6795, 0.6328], ["Hf", 0.5742, 0.5599, 0.8072], ["O", 0.1195, 0.9787, 0.6561], ["Al", 0.735, 0.0122, 0.6597], ["Al", 0.3783, 0.8397, 0.3649], ["O", 0.3364, 0.6993, 0.6206], ["O", 0.4516, 0.5663, 0.4593], ["O", 0.4439, 0.7594, 0.7284], ["Al", 0.4292, 0.2876, 0.6418], ["Al", 0.8043, 0.2866, 0.7015], ["O", 0.4109, 0.0001, 0.562], ["Al", 0.7295, 0.0672, 0.7813], ["O", 0.6725, 0.5266, 0.2831], ["Al", 0.4465, 0.1655, 0.536], ["O", 0.8624, 0.0231, 0.503], ["Al", 0.9818, 0.819, 0.6323], ["O", 0.2857, 0.2642, 0.6789], ["Al", 0.158, 0.7753, 0.798], ["Al", 0.7305, 0.7009, 0.5335], ["O", 0.9043, 0.157, 0.8039], ["O", 0.5239, 0.6396, 0.6301], ["O", 0.859, 0.4055, 0.4556], ["O", 0.3661, 0.7398, 0.5257], ["O", 0.4487, 0.372, 0.7701], ["O", 0.5184, 0.5497, 0.3445], ["Al", 0.6645, 0.6782, 0.2619], ["O", 0.1223, 0.6917, 0.5019], ["O", 0.4686, 0.3241, 0.3948], ["O", 0.0934, 0.8893, 0.2387], ["O", 0.6504, 0.0478, 0.5016], ["Al", 0.981, 0.639, 0.5464], ["O", 0.2102, 0.421, 0.7455], ["O", 0.5985, 0.2372, 0.5806], ["Al", 0.5093, 0.0804, 0.6166], ["O", 0.1064, 0.0252, 0.319], ["O", 0.9839, 0.7752, 0.3212], ["Hf", 0.932, 0.8351, 0.854], ["O", 0.2427, 0.3794, 0.3828], ["O", 0.1472, 0.9074, 0.8393], ["O", 0.4054, 0.1606, 0.8457], ["O", 0.9217, 0.2714, 0.5354], ["O", 0.9571, 0.8913, 0.4188], ["O", 0.6619, 0.3006, 0.7175], ["Hf", 0.6791, 0.6532, 0.66], ["O", 0.0117, 0.7035, 0.4153], ["O", 0.3871, 0.2967, 0.2936], ["O", 0.7219, 0.5675, 0.4134], ["Al", 0.6977, 0.9499, 0.5376], ["O", 0.1788, 0.1642, 0.7852], ["O", 0.6395, 0.3109, 0.3405], ["O", 0.8224, 0.7878, 0.241], ["Hf", 0.2353, 0.2167, 0.3395], ["O", 0.8887, 0.733, 0.688], ["O", 0.8815, 0.689, 0.51], ["O", 0.8589, 0.9692, 0.3153], ["Al", 0.1155, 0.1367, 0.6554], ["Al", 0.2815, 0.3189, 0.7454], ["O", 0.442, 0.6203, 0.8164], ["O", 0.0015, 0.1178, 0.7033], ["Al", 0.9529, 0.8937, 0.2834], ["O", 0.2406, 0.1015, 0.399], ["O", 0.6535, 0.9006, 0.793], ["O", 0.9014, 0.125, 0.4118], ["O", 0.7096, 0.8582, 0.6842], ["Al", 0.9702, 0.7974, 0.7452], ["O", 0.9102, 0.6595, 0.894], ["O", 0.6169, 0.7772, 0.5467], ["Al", 0.6425, 0.1547, 0.3476], ["O", 0.7691, 0.1276, 0.3219], ["Al", 0.5387, 0.4, 0.327], ["Hf", 0.5578, 0.261, 0.7795], ["O", 0.0894, 0.5339, 0.5751], ["O", 0.8181, 0.7538, 0.5984], ["Al", 0.3599, 0.2068, 0.4467], ["Al", 0.9187, 0.1326, 0.3405], ["O", 0.1022, 0.6396, 0.2463], ["O", 0.2853, 0.8526, 0.6682], ["O", 0.3375, 0.8297, 0.8191], ["O", 0.4094, 0.1245, 0.655], ["O", 0.1714, 0.4905, 0.4685], ["O", 0.3089, 0.3145, 0.4802], ["O", 0.3669, 0.09, 0.7537], ["O", 0.4221, 0.7086, 0.3685], ["O", 0.3163, 0.0629, 0.4896], ["O", 0.677, 0.4439, 0.8195], ["Al", 0.2867, 0.4371, 0.4453], ["Al", 0.841, 0.9455, 0.4365], ["Al", 0.3539, 0.6927, 0.789], ["Al", 0.1109, 0.7709, 0.2805], ["O", 0.1466, 0.8669, 0.7425], ["O", 0.7408, 0.7001, 0.8426], ["Al", 0.6626, 0.4167, 0.5803], ["O", 0.4912, 0.5783, 0.2419], ["O", 0.9132, 0.4336, 0.8527], ["O", 0.8397, 0.4795, 0.5699], ["O", 0.0639, 0.7418, 0.6014], ["Hf", 0.0406, 0.5497, 0.4328], ["O", 0.0798, 0.163, 0.5935], ["Al", 0.4344, 0.6264, 0.3067], ["Al", 0.4203, 0.4206, 0.5318], ["Hf", 0.3077, 0.8706, 0.5], ["O", 0.9405, 0.9145, 0.7804], ["Al", 0.8685, 0.7138, 0.4419], ["Al", 0.0013, 0.094, 0.7692], ["O", 0.2369, 0.8376, 0.331], ["Al", 0.6141, 0.7962, 0.741], ["Al", 0.4178, 0.8189, 0.6693], ["O", 0.7478, 0.11, 0.7147], ["Al", 0.1549, 0.4275, 0.3362], ["Hf", 0.1164, 0.8979, 0.3772], ["Al", 0.2234, 0.5702, 0.5298], ["H", 0.157, 0.6007, 0.2571], ["H", 0.758, 0.5297, 0.2802], ["H", 0.4483, 0.4825, 0.2354], ["H", 0.0627, 0.8547, 0.2044], ["H", 0.9723, 0.6551, 0.9181], ["H", 0.9107, 0.039, 0.9], ["H", 0.4022, 0.9102, 0.8367], ["H", 0.4115, 0.1741, 0.8824]]}, "definitions": "The barrier for holes is the channel's valence edge less the insulator's, and that for electrons is the insulator's conduction edge less the channel's. By our own rule, the glass's valence edge passes over one filled level for every 20 anions, which in oxides usually puts it 0.2 to 0.7 eV under the highest, and with nitrogen can put it further. Its conduction edge passes over up to as many empty levels that are spread over fewer than ten atoms.", "run_times": ["r²SCAN and HSE06 on the channel in our DFT code, 2 runs (3 to 12 atoms): 24 to 45 s each on 16 vCPUs (AMD EPYC, Intel Xeon).", "melt, quench and vibrations of the glass with PET-MAD, 6 runs (117 atoms): 940 to 1,363 s each on 4 vCPUs (Intel Xeon).", "r²SCAN relaxation of the glass in our DFT code, 6 runs (117 atoms): 84 to 136 s each on 16 vCPUs (AMD EPYC).", "levels of the glass in our DFT code, once with HSE06 and twice with dielectric-dependent PBE0, 6 runs (117 atoms): 218 to 411 s each on 16 vCPUs (AMD EPYC).", "melt and quench of the film with PET-MAD, 16 runs (155 atoms): 2,540 to 5,944 s each on 4 vCPUs (AMD EPYC).", "relaxation of the sheet on the film with PET-MAD and D3, 16 runs (191 atoms): 163 to 2,633 s each on 4 vCPUs (AMD EPYC, Intel Xeon).", "r²SCAN+rVV10 relaxation of the stack in our DFT code, 16 runs (191 atoms): 76 to 162 s each on 16 vCPUs (AMD EPYC, Intel Xeon)."]}